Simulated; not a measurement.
{"material": "amorphous Ge₄₅S₅₅", "nominal_atomic_percent": {"Ge": 45.0, "S": 55.0}, "how_its_cells_were_made": "A learned potential (a NEP) cooled 6 melts of about 100 atoms (starting temperature 1200 K) at 0.7 K/ps, under 0.3 GPa, and another, PET-MAD, annealed them. VASP, in r²SCAN+rVV10 without spin, then relaxed each glass's atoms and volume at 0 K. The melts were cooled under a load, which was chosen to bring six trial glasses near their measured densities. So fast a quench leaves more disorder than a real glass has, and the composition may really crystallise or unmix.", "cell": "Number 3 of 6. One cell's values scatter about the glass's.", "atoms_in_the_cell": {"Ge": 45, "S": 55}, "structure": {"method": "A learned potential's quench, last relaxed in r²SCAN+rVV10 by our DFT code.", "cubic_cell_side_angstrom": 13.62, "positions_angstrom": {"Ge": [[10.41, 3.98, 6.72], [7.49, 2.05, 0.76], [12.4, 0.55, 11.24], [3.33, 0.9, 11.73], [7.56, 8.61, 1.53], [1.34, 6.61, 5.07], [12.86, 0.6, 1.09], [3.44, 8.14, 11.4], [4.27, 0.9, 6.59], [8.9, 11.32, 8.17], [1.79, 3.13, 8.46], [1.83, 0.9, 9.56], [13.33, 12.71, 4.69], [13.12, 3.95, 13.01], [9.95, 6.18, 3.02], [5.86, 8.95, 9.16], [3.71, 7.31, 4.52], [5.33, 4.54, 2.89], [9.91, 0.51, 5.8], [9.61, 9.72, 10.83], [4.91, 3.34, 10.22], [9.17, 0.03, 10.89], [9.81, 4.8, 1.02], [3.45, 2.51, 4.74], [2.57, 7.32, 8.15], [8.61, 12.21, 1.4], [6.85, 4.71, 9.35], [7.03, 5.02, 6.74], [0.35, 4.78, 6.39], [6.72, 12.89, 5.98], [5.88, 12.15, 13.48], [1.44, 7.05, 1.5], [8.14, 6.11, 10.91], [1.23, 9.92, 5.98], [3.53, 1.46, 0.83], [10.22, 3.6, 9.99], [7.86, 5.5, 13.28], [11.16, 8.29, 3.7], [7.69, 7.86, 4.9], [3.58, 5.05, 13.27], [5.65, 1.11, 2.17], [1.0, 10.48, 2.35], [1.61, 0.18, 1.9], [1.07, 3.58, 3.07], [2.21, 10.58, 9.47]], "S": [[5.92, 2.42, 3.97], [6.57, 3.64, 13.1], [4.28, 10.28, 10.64], [1.66, 0.05, 4.19], [11.91, 0.8, 4.83], [8.04, 11.54, 10.29], [13.54, 8.12, 6.04], [2.37, 10.04, 4.06], [11.52, 2.93, 8.33], [10.1, 13.21, 7.84], [10.18, 9.6, 8.55], [11.98, 4.81, 5.37], [10.34, 5.77, 10.49], [7.58, 8.28, 10.88], [9.63, 8.88, 5.25], [6.42, 0.89, 7.42], [6.57, 9.22, 3.43], [11.04, 2.39, 11.73], [4.73, 12.74, 5.09], [9.52, 2.59, 1.5], [4.54, 6.96, 9.56], [11.63, 5.61, 0.03], [13.29, 0.19, 9.26], [6.39, 7.0, 0.56], [7.16, 10.89, 6.88], [0.27, 8.87, 0.99], [12.67, 11.35, 3.03], [9.1, 2.57, 5.6], [11.03, 12.5, 11.71], [4.23, 4.9, 4.9], [6.31, 12.51, 2.21], [1.46, 8.28, 10.02], [7.87, 5.89, 3.85], [9.22, 5.73, 7.25], [13.45, 11.55, 6.59], [3.98, 3.56, 8.15], [3.05, 9.79, 7.3], [0.6, 5.12, 8.61], [3.52, 7.29, 2.14], [8.46, 13.07, 4.5], [5.37, 1.19, 10.65], [0.23, 5.96, 3.06], [9.73, 8.19, 1.5], [1.13, 2.7, 6.3], [3.0, 3.44, 11.56], [8.19, 2.87, 9.58], [12.98, 2.97, 1.62], [0.41, 0.75, 12.68], [6.43, 7.38, 6.66], [2.75, 13.36, 7.83], [3.13, 3.65, 1.63], [7.62, 10.42, 0.06], [1.33, 5.88, 13.22], [2.25, 11.76, 1.07], [7.89, 0.03, 13.13]]}}, "density": {"method": "The volume that VASP's r²SCAN+rVV10 gave after the learned potential's quench.", "known_error": "It was about 4% under the measured density in 32 chalcogenide glasses and films.", "g_per_cm3": 3.31}, "thermal_conductivity": {"method": "Calculated by the harmonic theory of Allen and Feldman, in r²SCAN+rVV10 without spin, by our plane-wave PAW DFT code. That relaxed the cell's atoms again at its volume, to 0.003 eV/Å, and found its force constants by perturbation theory, at 300 eV and Γ. They were interpolated to 4×4×4 wavevectors, with the long-ranged forces of the Born charges. A mode's diffusivity sums its couplings to the others by the heat flux, and we gave that sum's delta function a Gaussian's standard deviation of 0.57 meV, which is four spacings of the lower half of the modes. The modes have Bose–Einstein statistics, and the structure is frozen at every temperature. Anharmonicity, the long free paths of sound waves, any electrons' heat and a film's interfaces are left out.", "known_error": "It usually reads low, and it failed its check on changes. For about 35 chalcogenide glasses and films at room temperature, it gave a median of about 0.75 of the measured value, and 0.6 to 1.15 for eight in ten. Most bulk selenides read about 0.7, as did Ge₂Sb₂Te₅, the best-measured film, while one laboratory's films and two Te-rich glasses mostly read high. It followed the changes among bulk Ge–Ga–Se glasses, but among like tellurides it did worse than assuming none. Other temperatures are unchecked, and many such glasses soften or crystallise below 600 K.", "at_300_k_w_per_m_k": 0.231, "along_x_y_and_z_at_300_k_w_per_m_k": [0.216, 0.255, 0.223], "by_temperature_w_per_m_k": {"100 K": 0.187, "150 K": 0.21, "200 K": 0.221, "250 K": 0.227, "300 K": 0.231, "400 K": 0.235, "500 K": 0.237, "600 K": 0.239}}, "dielectric_response": {"method": "Perturbation theory in r²SCAN+rVV10 by our DFT code, on one shifted k-point, with the ions' part from the harmonic modes at Γ. One soft mode can dominate that part in a cell.", "known_error": "These weren't checked against measurements, and defect levels in a quenched cell's gap can inflate them. In 99 chalcogenide cells the electronic constant was a median 6% above that of a method in VASP, and the static one 9%.", "electronic_dielectric_constant": 7.14, "static_dielectric_constant": 12.5, "mean_born_charges_e": {"Ge": 2.21, "S": -1.81}}, "run_times": ["r²SCAN+rVV10 relaxation, perturbation theory with a field and Allen–Feldman sums in our DFT code (100 atoms): 596 s on 16 vCPUs (AMD EPYC)."]}